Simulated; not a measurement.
{"formula": "ScAl7N8", "space_group": "Cm", "property": "point defect", "of": {"defect": "N vacancy", "site": ["N", "2a", 0.762, 0, 0.6476]}, "method": {"name": "HSE06 supercell at one k-point, with the atoms relaxed from where r²SCAN left them after a search in PBEsol, and corrected for its size, with r²SCAN's changes of energy in a larger supercell of 128 atoms", "program": "VASP 6.6.1, with our DFT code for the band gap and the permittivities, and pydefect 0.10.1 for the correction", "known_error": "Seven anion vacancies' levels were 0.5 eV from measured ones on average; those tests had no larger supercell and no relaxation in the hybrid."}, "notes": ["The remaining notes are on the crystal's structure and ground state.", "The gap in r²SCAN is typically 20 to 30% too narrow, by our tests."], "caution": "Some of these results are doubtful; see the notes after them.", "structure": {"cell": {"a": 10.037, "b": 6.321, "c": 7.426, "beta": 132.42}, "sites": [["Sc", "2a", 0, 0, 0], ["Al", "2a", 0.0914, 0, 0.6677], ["Al", "2a", 0.5068, 0, 0.0055], ["Al", "2a", 0.5827, 0, 0.6645], ["Al", "4b", 0.2544, 0.253, 0.5017], ["Al", "4b", 0.3413, 0.2476, 0.1728], ["N", "2a", 0.2063, 0, 1.0004], ["N", "2a", 0.2828, 0, 0.6683], ["N", "2a", 0.7004, 0, 0.0034], ["N", "2a", 0.762, 0, 0.6476], ["N", "4b", 0.0329, 0.2643, 0.1804], ["N", "4b", 0.4455, 0.2523, 0.5033]], "relaxed_in": "r²SCAN", "starting_structure": "an ordered model of a disordered alloy, made by putting other elements into a structure from the Materials Project or the Crystallography Open Database and relaxing it with the learned potential PET-OMat"}, "values": {"host_band_gap_eV": 5.38, "stable_charges": [3, 2, 1, 0, -1, -2], "further_charges_may_be_stable": true, "transition_levels": [{"charges": "+3/+2", "above_valence_band_eV": 0.81, "below_conduction_band_eV": 4.57}, {"charges": "+2/+1", "above_valence_band_eV": 1.37, "below_conduction_band_eV": 4.01}, {"charges": "+1/0", "above_valence_band_eV": 3.62, "below_conduction_band_eV": 1.76}, {"charges": "0/-1", "above_valence_band_eV": 4.3, "below_conduction_band_eV": 1.08}, {"charges": "-1/-2", "above_valence_band_eV": 5.08, "below_conduction_band_eV": 0.3}], "capture_of_a_carrier": {"charge_before": 0, "captures": "hole", "zero_phonon_line_eV": 3.62, "relaxation_energy_eV": 0.67, "mean_phonon_energy_meV": 73, "huang_rhys_factor": 9.2, "classical_barrier_to_nonradiative_capture_eV": 3.22, "emission_peak_if_radiative_eV": 2.95, "emission_width_at_300_K_eV": 0.56}}, "ground_state": {"method": "r²SCAN", "program": "our DFT code", "energy_above_hull_meV_per_atom": 84, "magnetic_order": "none"}, "notes_on_the_results": {"notes": ["Charges from +3 to −3 were calculated, in a supercell of 64 atoms whose images lie 9.8 Å apart. There, at one mean-value k-point, away from Γ, VASP relaxed 51 defect structures with PBEsol, and then, with r²SCAN, the best at each charge that the defect held. A relaxation stops, often at its first step in the second functional, once it is predicted to gain under 4 meV more in the first or 8 meV in the second, and that gain is counted. One that runs out of steps may have up to 50 meV left. The size correction (after Kumagai and Oba) uses a static permittivity of 8.4 to 10.0 by axis. Each of three sites of N had its own search through the charges. The numbers here are for the site N4, on which the defect costs least in r²SCAN, to within 0.1 eV, in mid-gap. Of the six sites that N has, only three were calculated.", "VASP then relaxed the perfect cell and seven of the defect's structures in HSE06, on the same lattice. The perfect cell's atoms moved by up to 0.01 Å, which gained 0.00 eV, and the defect's structures were given the same moves beforehand. The valence-band top is the perfect cell's highest level, moved by r²SCAN's step from its k-point to the true top. The gap of 5.38 eV is HSE06's by our DFT code on r²SCAN's structure, plus the 0.03 eV by which relaxing widened it at the cell's k-point.", "With r²SCAN, VASP also relaxed the states that are stable or nearly so in a larger supercell, of 128 atoms whose images lie 11.9 Å apart, and corrected them likewise. That changed their energies by −0.09 eV at +3, +0.01 eV at +2, +0.10 eV at +1, +0.02 eV at 0, +0.04 eV at −1, +0.07 eV at −2 and +0.12 eV at −3. HSE06 wasn't run in that cell, and its energies at those charges are given the same changes. A still larger cell might move a level by up to as much again, either way.", "As the Fermi level rises through the gap, the defect's charge seems to go from +3 to +2, then +1, then 0, then −1, then −2. (+3/+2) lies 0.81 eV above the valence-band top and 4.57 eV below the conduction-band bottom. (+2/+1) lies 1.37 eV above the valence-band top and 4.01 eV below the conduction-band bottom. (+1/0) lies 3.62 eV above the valence-band top and 1.76 eV below the conduction-band bottom. (0/−1) lies 4.30 eV above the valence-band top and 1.08 eV below the conduction-band bottom. (−1/−2) lies 5.08 eV above the valence-band top and 0.30 eV below the conduction-band bottom.", "Counting from the valence-band top, the study from r²SCAN's energies, in HSE06's gap of 5.35 eV on r²SCAN's structure, has (+3/+2) at 0.84 eV; (+2/+1) at 1.49 eV; (+1/0) at 3.65 eV; (0/−1) at 4.31 eV; (−1/−2) at 5.18 eV.", "At a charge of +3, its 3 nearest Al (at first 1.88 Å away) move by 0.5 to 0.7 Å outwards, and its nearest Sc (at first 2.02 Å away) moves about 0.15 Å inwards. At a charge of +2, with one unpaired electron and 33% of the atoms' spin on one Sc, its 3 nearest Al (at first 1.88 Å away) move by 0.2 to 0.6 Å outwards, and its nearest Sc (at first 2.02 Å away) moves about 0.1 Å inwards. At a charge of +1, its 3 nearest Al (at first 1.88 Å away) move about 0.05 Å outwards, and its nearest Sc (at first 2.02 Å away) moves about 0.1 Å inwards. At a charge of 0, with one unpaired electron and 47% of the atoms' spin on one Sc, its 3 nearest Al (at first 1.88 Å away) move by under 0.05 Å on average, and its nearest Sc (at first 2.02 Å away) moves about 0.15 Å inwards. At a charge of −1, with two unpaired electrons and 47% of the atoms' spin on one Sc, its 3 nearest Al (at first 1.88 Å away) move about 0.05 Å inwards, and its nearest Sc (at first 2.02 Å away) moves about 0.2 Å inwards.", "The defect's own relaxation in HSE06 gained 0.01 eV at +3, 0.01 eV at +2, 0.00 eV at +1, 0.01 eV at 0, 0.01 eV at −1, 0.02 eV at −2 and 0.01 eV at −3.", "At a charge of 0 the defect can capture a hole from the valence-band top, which frees 3.62 eV. The atoms then move, by 1.3 amu^½ Å in mass-weighted distance, and give 0.67 eV to phonons, so the emission peaks at 2.95 eV. Of that relaxation, 0.24 eV is the correction for the cell's size, mostly for the ions' polarisation beyond it. The motion and its forces are only those within the cell. By the forces that set off that motion, the phonons' mean energy is 73 meV, and so the Huang–Rhys factor is 9.2. That makes the band 0.52 eV wide at half its height in the cold, and 0.56 eV at 300 K. The two states' parabolas cross 3.2 eV up, which is the classical barrier to capture without light. Any error in HSE06's gap passes into these energies. Stiff modes rule the phonons' mean energy, so the Huang–Rhys factor is a lower bound. In our one test, HSE06 put the emission of C in GaN 0.6 eV too low.", "That near the conduction-band bottom, and at so high a charge, (−1/−2) may not lie in the gap at all, given the error of the correction for the cell's size.", "The levels on the other sites are only for information, and are from r²SCAN's energies in the first supercell, counted from HSE06's valence-band top. On N3 it costs 0.61 eV more in mid-gap, and has (+3/+2) at 1.30 eV; (+2/+1) at 1.79 eV; (+1/0) at 4.10 eV; (0/−1) at 4.60 eV; (−1/−2) at 5.12 eV. On N5 it costs 0.05 eV more in mid-gap, and has (+3/+2) at 0.74 eV; (+2/+1) at 1.32 eV; (+1/0) at 3.59 eV; (0/−1) at 4.43 eV; (−1/−2) at 4.79 eV. Another site is within 0.1 eV of the cheapest somewhere in the gap, and its donor and acceptor levels may differ from the reported site's by over 0.25 eV, so the real crystal may have both sites' levels.", "Each charge's spin was chosen in PBEsol, at a k-point that splits degenerate levels, so a higher one may be the true one. An element's sites are numbered in the order in which the structure lists them.", "The study in r²SCAN has these doubts, which the hybrid hasn't tested. A separate search, for the crystal's doping limits, found this defect lower in the first supercell, with a formation energy at the valence-band top of −4.05 eV at a charge of +3 and 11.29 eV at −2, though perhaps on another site. So a stable charge or a level may be missing or wrong here.", "HSE06 often makes so wide a gap too narrow, by a few tenths of an eV or, in the widest, by over 2 eV, so levels may lie further from one edge or both than is given, and one just inside the true gap may be missed."]}, "run_times": {"this_property": ["Our DFT code, r²SCAN single point (16 atoms, 63 k-points): 8 s on 4 vCPUs (AMD EPYC).", "Our DFT code, HSE06 single point with band energies (16 atoms, 32 k-points, bands at 3 k-points): 47 s on 16 vCPUs (AMD EPYC).", "Our DFT code, r²SCAN single point with band energies (16 atoms, 108 k-points, bands at 4 k-points): 12 s on 4 vCPUs (AMD EPYC).", "Our DFT code, r²SCAN DFPT Γ-point phonons, permittivity and Born charges with their ground state (16 atoms, 63 k-points, 63-point k-mesh for the density and further k-points of its own for the field's response): 95 s on 16 vCPUs (Intel Xeon).", "pydefect, finite-size charge corrections, 76 runs: 2 to 3 s each on 4 vCPUs, summing to 2.9 min.", "Its runs, timed or not, include those on the perfect crystal, and the semilocal search for the defect's structures."]}}